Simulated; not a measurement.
{"formula": "C14H10N4O3", "space_group": "P-1", "property": "Bader charges", "method": {"name": "r²SCAN+rVV10, with Bader's analysis of the density", "program": "our DFT code", "known_error": "In our tests on over 100 crystals, our DFT code's and VASP's mean charges of an element differed by 0.01 e in the median, and by about 0.3 e at most, in perchlorates, where our DFT code's match a calculation with all the electrons."}, "notes": ["Sites are numbered by element in the order of the structure's list, and are given only where an element's atoms differ by 0.05 e or more.", "A Bader charge is not an oxidation state: in a salt it's usually smaller, and in an alloy it also counts how the atoms share the space.", "Our own script averages the atoms' charges, and gives any maximum of the density on a bond between two like atoms of a non-metal or metalloid to those atoms."], "caution": "The crystal's structure or ground state is in some doubt; see the notes after the results.", "structure": {"cell": {"a": 5.696, "b": 9.453, "c": 12.039, "alpha": 111.35, "beta": 96.89, "gamma": 99.52}, "sites": [["C", "2i", 0.0385, 0.2196, 0.2158], ["C", "2i", 0.0819, 0.1908, 0.4238], ["C", "2i", 0.1318, 0.1738, 0.3053], ["C", "2i", 0.1425, 0.1854, 0.1127], ["C", "2i", 0.2419, 0.6508, 0.3447], ["C", "2i", 0.2419, 0.1104, 0.4719], ["C", "2i", 0.2464, 0.657, 0.2308], ["C", "2i", 0.3201, 0.0917, 0.2879], ["C", "2i", 0.3356, 0.1111, 0.0982], ["C", "2i", 0.3947, 0.5747, 0.3896], ["C", "2i", 0.4103, 0.5907, 0.1636], ["C", "2i", 0.4254, 0.061, 0.186], ["C", "2i", 0.433, 0.4831, 0.7916], ["C", "2i", 0.4434, 0.4916, 0.6791], ["H", "2i", 0.0275, 0.2212, 0.6258], ["H", "2i", 0.1077, 0.7197, 0.7759], ["H", "2i", 0.1241, 0.714, 0.1953], ["H", "2i", 0.3046, 0.5343, 0.8441], ["H", "2i", 0.3232, 0.5504, 0.6443], ["H", "2i", 0.3856, 0.5701, 0.4775], ["H", "2i", 0.4126, 0.0952, 0.0181], ["H", "2i", 0.4153, 0.5984, 0.0763], ["H", "2i", 0.4281, 1.0001, 0.8239], ["H", "2i", 0.5128, -0.0039, 0.3969], ["O", "2i", 0.1309, 0.7134, 0.975], ["O", "2i", 0.1451, 0.2021, 0.9264], ["O", "2i", 0.2544, 0.0946, 0.5703], ["N", "2i", 0.0471, 0.2281, 0.0155], ["N", "2i", 0.0718, 0.7334, 0.5213], ["N", "2i", 0.0845, 0.7269, 0.4119], ["N", "2i", 0.378, 0.0535, 0.3862]], "relaxed_in": "r²SCAN+rVV10", "starting_structure": "a measured one from the Crystallography Open Database"}, "values": {"mean_charges_e": {"C": 0.22, "H": 0.17, "O": -0.75, "N": -0.62}, "charges_of_unlike_sites_e": {"C1": 0.04, "C2": 0.61, "C3": 0.02, "C4": 0.26, "C5": 0.36, "C6": 1.44, "C7": -0.03, "C8": 0.41, "C9": 0.01, "C10": -0.02, "C11": -0.02, "C12": 0.02, "C13": -0.04, "C14": -0.03, "H1": 0.49, "H2": 0.11, "H3": 0.1, "H4": 0.08, "H5": 0.05, "H6": 0.07, "H7": 0.11, "H8": 0.08, "H9": 0.09, "H10": 0.54, "O1": -0.51, "O2": -0.51, "O3": -1.24, "N1": 0.33, "N2": -0.68, "N3": -0.78, "N4": -1.35}, "mean_basin_volumes_Å3": {"C": 9.8, "H": 5.5, "O": 16.5, "N": 11.6}}, "ground_state": {"method": "r²SCAN+rVV10", "program": "our DFT code", "energy_above_hull_meV_per_atom": 334, "magnetic_order": "none"}, "notes_on_the_results": {"notes": ["The remaining notes are on the crystal's structure and ground state.", "Its volume ends 5% smaller than in the measured structure from which it began. The calculation leaves out thermal and zero-point expansion.", "In our tests on crystals of molecules, so narrow a gap in r²SCAN+rVV10 was typically 25 to 40% narrower than HSE06's, which may itself be too narrow."]}, "run_times": {"this_property": ["Our DFT code, r²SCAN+rVV10 single point with Bader charges (62 atoms, 72 k-points): 46 s on 16 vCPUs (AMD EPYC)."]}}